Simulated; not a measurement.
{"formula": "SrTe", "space_group": "Fm-3m", "property": "point defect", "of": {"defect": "interstitial Te"}, "method": {"name": "HSE06 supercell at one k-point, with the atoms held where r²SCAN+rVV10 left them after a search in PBEsol, and corrected for its size", "program": "VASP 6.6.1, with our DFT code for the band gap and the permittivities, and pydefect 0.10.1 for the correction", "known_error": "This sort of defect wasn't checked systematically, but donors' levels deeper than 0.1 eV were 0.3 eV from measured ones on average, and anion vacancies' 0.5 eV."}, "notes": ["Charges from +2 to −2 were calculated, in a supercell of 54 atoms whose images lie 14.1 Å apart. There, at one mean-value k-point, away from Γ, VASP relaxed 13 defect structures with PBEsol, and then, with r²SCAN+rVV10, the best at each charge that the defect held. A relaxation stops, often at its first step in the second functional, once it is predicted to gain under 4 meV more in the first or 8 meV in the second, and that gain is counted. One that runs out of steps may have up to 50 meV left. The size correction (after Kumagai and Oba) uses a static permittivity of 10.2.", "Each charge's spin was chosen at a k-point that splits degenerate levels, and in PBEsol unless another came close there, so a higher one may be the true one. Only the nearest neighbours are listed, so longer bonds may be left out.", "The remaining notes are on the crystal's structure and ground state.", "The gap in r²SCAN+rVV10 is typically 20 to 30% too narrow, by our tests.", "With spin–orbit coupling a gap in r²SCAN+rVV10 is usually too narrow, so it needn't be nearer the real one than the gap without."], "caution": "Some of these results are doubtful; see the notes after them.", "values": {"host_band_gap_eV": 2.45, "stable_charges": [2, 1, 0], "transition_levels": [{"charges": "+2/+1", "above_valence_band_eV": 0.03, "below_conduction_band_eV": 2.42}, {"charges": "+1/0", "above_valence_band_eV": 0.24, "below_conduction_band_eV": 2.2}]}, "structure": {"cell": {"a": 6.666}, "sites": [["Sr", "4a", 0, 0, 0], ["Te", "4b", 0.5, 0.5, 0.5]], "relaxed_in": "r²SCAN+rVV10", "starting_structure": "a calculated one from the Materials Project"}, "ground_state": {"method": "r²SCAN+rVV10", "program": "our DFT code", "energy_above_hull_meV_per_atom": 0, "magnetic_order": "none"}, "notes_on_the_results": {"notes": ["VASP then ran HSE06 on four of the defect's structures and on the perfect cell, with the atoms held. Those are the states that were stable in r²SCAN or might become so, and the hybrid hasn't tested any other charge. The valence-band top is the perfect cell's highest level, moved by r²SCAN's step from its k-point to the true top, and the gap of 2.4 eV is HSE06's by our DFT code. These values leave out spin–orbit coupling, which narrows the ground state's gap by 0.27 eV.", "As the Fermi level rises through the gap, the defect's charge goes from +2 to +1, then 0. (+2/+1) lies 0.03 eV above the valence-band top and 2.42 eV below the conduction-band bottom. (+1/0) lies 0.24 eV above the valence-band top and 2.20 eV below the conduction-band bottom. No negative state was found to be stable in the gap.", "Counting from the valence-band top, the study from r²SCAN+rVV10's energies, in the same gap, has (+1/0) at 0.32 eV.", "At a charge of 0, it has 2 Te at 2.90 to 2.95 Å and 2 Sr at 2.97 Å. At a charge of +1, with one unpaired electron and 49% of the atoms' spin on one Te, it has 2 Te at 2.89 to 2.92 Å and 2 Sr at 3.00 Å. At a charge of +2, it has 3 Te at 2.90 Å and 4 Sr at 3.02 to 3.50 Å, and one Sr atom has moved 1.0 Å away from it.", "That near the valence-band top, and at so high a charge, (+2/+1) may not lie in the gap at all, given the error of the correction for the cell's size.", "The charge +1 is stable by only 0.10 eV, which is within this method's error, so it may not be stable at all. HSE06 often makes so wide a gap too narrow, by a few tenths of an eV or, in the widest, by over 2 eV, so levels may lie further from one edge or both than is given, and one just inside the true gap may be missed."]}, "run_times": {"this_property": ["Our DFT code, r²SCAN single point, 2 runs (2 atoms): 5 s (8×8×8 k-mesh) and 6 s (5×5×5 k-mesh) on 4 vCPUs (AMD EPYC).", "Our DFT code, r²SCAN single point with band energies, 4 runs (2 atoms): from 4 s (5×5×5 k-mesh, bands at 6 k-points) to 6 s (5×5×5 k-mesh, bands at 12 k-points) on 4 vCPUs (AMD EPYC), summing to 21 s.", "Our DFT code, HSE06 single point with band energies (2 atoms, 5×5×5 k-mesh, bands at 1 k-point): 5 s on 16 vCPUs (AMD EPYC).", "Our DFT code, r²SCAN DFPT Γ-point phonons, permittivity and Born charges with their ground state (2 atoms, 6×6×6 k-mesh, further k-points of its own for the field's response): 11 s on 4 vCPUs (AMD EPYC).", "pydefect, finite-size charge corrections, 16 runs: 2 to 3 s each on 4 vCPUs (AMD EPYC), summing to 45 s.", "Its runs, timed or not, include those on the perfect crystal, and the semilocal search for the defect's structures."]}}